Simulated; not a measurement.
{"formula": "SrLaAuSe3", "space_group": "Cmcm", "property": "large polarons", "method": {"name": "r²SCAN+rVV10, by Fröhlich's model and Feynman's solution of it, from the band masses, the Born charges and the vibrations at Γ, with the response to a field in r²SCAN", "program": "dft", "known_error": "In our tests on six simple semiconductors and halides, the electrons' coupling lay within 20% of the value that follows from measurements in five (listed by Devreese, arXiv:cond-mat/0004497) and was half of it in CuCl (whose measured phonon we took from memory), and holes, edges of d or f bands and compounds of Pb, Bi or Po weren't tested."}, "notes": ["Spin–orbit coupling is left out. Where an edge is made of the levels of Au or Se, other than s levels, it can change that carrier's mass severalfold, and the other values change with the mass.", "Masses are in electron masses, at the polar phonons' energy from each band edge, and α is the Fröhlich coupling. The model leaves out short-range forces, which can trap a carrier whatever its α.", "The remaining notes are on the crystal's structure and ground state.", "The gap in r²SCAN+rVV10 is typically 20 to 30% too narrow, by our tests."], "caution": "Some of these results are doubtful; see the notes after them.", "values": {"electron_frohlich_coupling": null, "electron_polaron_binding_meV": null, "electron_polaron_mass_m_e": null, "hole_frohlich_coupling": null, "hole_polaron_binding_meV": null, "hole_polaron_mass_m_e": null, "mean_longitudinal_polar_phonon_meV": null}, "structure": {"cell": {"a": 4.232, "b": 13.794, "c": 11.022}, "sites": [["Sr", "4c", 0, 0.2445, 0.25], ["La", "4a", 0, 0, 0], ["Au", "4c", 0, 0.5301, 0.25], ["Se", "4c", 0, 0.9097, 0.25], ["Se", "8f", 0, 0.3521, 0.5657]], "relaxed_in": "r²SCAN+rVV10", "starting_structure": "a calculated one from the Alexandria database"}, "ground_state": {"method": "r²SCAN+rVV10", "program": "dft", "energy_above_hull_meV_per_atom": 69, "magnetic_order": "none"}, "notes_on_the_results": {"notes": ["A polar vibration is so soft that the coupling depends on small errors in the forces. The lowest polar one lies at 21 cm⁻¹, and its kinetic energy is 66% Au, 20% Se and 11% La. Adding (2.5 meV)² to the square of each vibration's energy changes the coupling by more than our limit of 8%.", "ε∞ is 7.23 and ε₀ is 17.4, and 1/ε∞ − 1/ε₀, as a mean over directions, is 0.0802. The longitudinal polar modes that screen most lie between 12 and 24 meV. Of all this, only ε∞ counts as a value.", "Electrons, at Γ: the conductivity mass is 0.23, and α uses ⟨√m⟩² = 0.23. Summed over the polar modes, α is 1.06, and with a mean phonon of 19 meV the length √(ħ/2mω) is 29.7 Å. The polaron is bound by 20.5 meV, and its mass is 0.27. None of these numbers for the electrons counts as a value, since they rest on that soft vibration.", "Holes, at Γ: the conductivity mass is 0.54, and α uses ⟨√m⟩² = 0.66, over 2 bands. Summed over the polar modes, α is 1.78, and with a mean phonon of 19 meV the length √(ħ/2mω) is 17.3 Å. The polaron is bound by 35.3 meV, and its mass is 0.88. With the band's anisotropy, the coupling is taken to add to the polaron's mass as α = 2.50 would in a round band. The bands' mixing, which is left out, would make the polaron heavier. By direction and band, the masses run from about 0.18 to 2.4 or more, so one mass stands for them only roughly. None of these numbers for the holes counts as a value, since they rest on that soft vibration."]}, "run_times": {"this_property": ["r²SCAN+rVV10 finite-difference Γ-point phonons with their ground state (12 atoms, 81 k-points): 1.9 min on 16 vCPUs (AMD EPYC).", "r²SCAN DFPT permittivity and Born charges with their ground state (12 atoms, 81 k-points, further k-points of its own for the field's response): 43 s on 16 vCPUs (AMD EPYC).", "r²SCAN+rVV10 single point with band energies (12 atoms, 40 k-points, bands at 56 k-points): 10 s on 16 vCPUs (AMD EPYC).", "Together these used 45 vCPU-minutes."]}}